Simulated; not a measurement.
{"formula": "Zn4SeS3", "space_group": "R3m", "property": "relaxed structure and formation energy", "method": {"name": "r²SCAN", "program": "dft", "known_error": "On compounds other than oxides and halides in our tests, it missed measured formation enthalpies by 0.06 eV per atom and volumes by 1.6% on average. Its competing phases and elements may have used one too. Put on one zero, their energies agreed within 0.13 meV per atom in nine of ten, but about one magnetic run in fifty ended in another state."}, "notes": ["A learned potential took the relaxation's first steps, and DFT finished it. No distortion of lower symmetry was looked for, except any that an order of spins or orbitals brings, so the crystal may be unstable against one.", "The hull is built from a list of measured and predicted phases of these elements, in the same method. Most of those were relaxed by a learned potential and then loosely by DFT, which in a few left the potential's cell as it was.", "A label such as Zn1 counts that element's sites, in the structure's order.", "The formation energy is relative to hcp Zn, trigonal Se and orthorhombic S₈.", "Our list of phases has no other structure of this formula, so none was compared.", "The gap in r²SCAN is typically 20 to 30% too narrow, by our tests."], "structure": {"cell": {"a": 3.859, "c": 37.837}, "sites": [["Zn", "3a", 0, 0, 0], ["Zn", "3a", 0, 0, 0.2445], ["Zn", "3a", 0, 0, 0.4963], ["Zn", "3a", 0, 0, 0.748], ["Se", "3a", 0, 0, 0.3092], ["S", "3a", 0, 0, 0.0615], ["S", "3a", 0, 0, 0.558], ["S", "3a", 0, 0, 0.8097]], "relaxed_in": "r²SCAN", "before_relaxation": {"source": "a calculated one from the Alexandria database", "space_group": "R3m", "cell": {"a": 3.901, "c": 38.254}, "sites": [["Zn", "3a", 0, 0, 0], ["Zn", "3a", 0, 0, 0.2443], ["Zn", "3a", 0, 0, 0.4961], ["Zn", "3a", 0, 0, 0.7479], ["Se", "3a", 0, 0, 0.3091], ["S", "3a", 0, 0, 0.0614], ["S", "3a", 0, 0, 0.5579], ["S", "3a", 0, 0, 0.8096]]}}, "values": {"formation_energy_eV_per_atom": -0.939, "energy_above_hull_meV_per_atom": 10, "cohesive_energy_eV_per_atom": 3.1, "band_gap_eV": 2.14, "gap_is_direct": true, "least_direct_gap_eV": 2.14, "density_g_per_cm3": 4.46, "volume_Å3_per_atom": 20.33, "magnetic_order": "none", "dimensions_of_bonding": 3, "is_polar": true, "nearest_neighbours_Å": {"Zn–S": 2.33, "Zn–Se": 2.41}, "neighbours": {"Zn1": "1 S at 2.33 Å and 3 Se at 2.41 Å [ZnSSe₃ tetrahedron]", "Zn2": "3 S at 2.35 Å and 1 Se at 2.45 Å [ZnS₃Se tetrahedron]", "Zn3 and Zn4": "4 S at 2.34 to 2.35 Å [ZnS₄ tetrahedron]", "Se": "4 Zn (3 at 2.41 and 1 at 2.45 Å)", "S1, S2 and S3": "4 Zn at 2.33 to 2.35 Å"}, "shortest_distances_of_other_pairs_Å": {"Zn–Zn": 3.8}, "lowest_mixture_of_other_formulas": [{"formula": "ZnS", "space_group": "F-43m", "share_of_atoms": 0.75, "formation_energy_eV_per_atom": -0.982, "structure_is_from": "the Materials Project"}, {"formula": "ZnSe", "space_group": "F-43m", "share_of_atoms": 0.25, "formation_energy_eV_per_atom": -0.851, "structure_is_from": "the Materials Project"}], "energy_above_that_mixture_meV_per_atom": 10}, "notes_on_the_results": {"notes": ["Through its 3 Se and 1 S, Zn1 shares corners with 12 Zn (Zn–S/Se–Zn 107 to 112°). Through its 1 Se and 3 S, Zn2 shares corners with 12 Zn (Zn–S/Se–Zn 109 to 112°). Through their 4 S, Zn3 and Zn4 each share corners with 12 Zn (Zn–S–Zn 109 to 110°).", "The relaxed crystal is itself among the listed phases, one from Alexandria.", "No moments survive from a start with parallel spins.", "The band gap is direct, at Γ."]}, "run_times": {"relaxation_and_ground_state": ["The learned potential PET-MAD, first guess at the structure, which DFT may not use (8 atoms): 10 s on 4 vCPUs (Intel Xeon).", "r²SCAN single point, 2 runs (8 atoms): 12 s (100 k-points, spin-polarised) and 29 s (256 k-points) on 4 vCPUs.", "r²SCAN relaxation (8 atoms, 100 k-points, 4 steps): 25 s on 4 vCPUs (AMD EPYC 7R43).", "r²SCAN single point with band energies (8 atoms, 100 k-points, bands at 59 k-points): 7 s on 16 vCPUs (Intel Xeon).", "r²SCAN single point with band energies (8 atoms, 100 k-points, bands at 3 k-points): 13 s on 4 vCPUs (AMD EPYC 7R13).", "Together these used 7.8 vCPU-minutes."]}}